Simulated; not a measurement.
{"material": "amorphous SiO₂/largely crystalline HfO₂ with an oxide layer of In", "family": "dipole layers between amorphous silica and largely crystalline hafnia", "design": {"dopant": "In", "codopant": null, "share": 50}, "added_cations_1e14_per_cm2": {"In": 7.26}, "method": "Learned potentials made this structure. NEP89 quenched the two films, and PET-MAD relaxed them, and then, with every mass set to 25 u, melted the middle of the stack at 5000 K, held it at 3200 K for 4.5 ps, cooled it to 1400 K in 9 ps and then to 100 K, and relaxed it. r²SCAN at 500 eV (PAW, Γ point, dipole correction) then relaxed it for up to 12 steps, towards 0.12 eV/Å. Atoms tagged 0 stayed where the potentials put them, and those tagged 2 moved as one body. The undoped stacks' and crystalline oxides' values were calculated beforehand in the DFT code, with the same PAW files. A threshold shift is the vacuum step of a blank, which is the same stack with a layer of HfO₂, less this stack's.", "check_against_measurements": "This method missed its check: for six elements, differences between mean shifts were 0.32 V off, where 0.25 was allowed and predicting no change gives 0.44. That supports a large change's direction, and not its size. The other quantities are unchecked. No measured shift was compared for In.", "limits": "There is no silicon channel, gate metal or fixed charge, and the layer was put at the interface by hand. The potentials have no explicit long-range electrostatics. PET-MAD's energies favour large dipoles more than r²SCAN's do, so it probably exaggerates differences between layers. The slab's free faces can set its gap. The melt's height is fixed by an assumed volume for each oxide, which the added thickness mostly repeats.", "note": "This is one small glass. Its step scatters from glass to glass by 0.6 to 1.2 V, depending on the layer, so only the mean of many is a prediction. A state's shares are as the DFT code divides it among the atoms, and another division would give other shares.", "zero_of_the_shifts": "The blank only adds HfO₂ to HfO₂, which should shift nothing, yet its vacuum step lies 0.26 ± 0.05 V from that of the stack with no layer, for an unknown cause. So the zero of these shifts is unsure by about that much, and those from the blank were mostly more negative than the measured ones. This layer's mean shift is negative from the blank and positive from the stack with no layer, so the calculation doesn't show which way it moves a threshold.", "threshold_shift_of_all_cells_V": {"mean": -0.026, "standard_error": 0.066, "cells": 124, "mean_from_the_stack_with_no_layer": 0.25}, "r2SCAN": {"vacuum_step_hafnia_less_silica_eV": -0.937, "slab_gap_eV": 2.754, "highest_filled_state_shares": {"O": 0.95, "Si": 0.0, "Hf": 0.05, "In": 0.0}, "lowest_empty_state_shares": {"O": 0.57, "Si": 0.02, "Hf": 0.07, "In": 0.35}, "threshold_shift_V": -0.68, "largest_force_left_eV_per_angstrom": 0.084, "dopants": {"In": {"effective_coordination_number": 4.71, "oxygen_bond_angstrom": 2.112, "share_of_its_oxygens_on_Si": 0.3, "share_of_its_oxygens_on_Hf": 0.83}}, "Si_O_Si_bridges": 42, "oxygens_on_one_Si": 12, "O_O_bonds": 0}, "structure_from_the_learned_potentials": {"cell_angstrom": [10.5, 10.5, 29.0], "elements": "O O O O Si O Si O O O O O Si O O Si Si Si O Si Si O O O Si O Si O O Si O O O Si O O O O O Si Si O O Si O O O O O Si Si O O O O O O Si Si O Si O O O Si Si O O Si O O Si O O Hf Hf O O O O O O O O O Hf Hf O Hf O Hf Hf Hf Hf O O Hf O Hf O O O O O O O O Hf Hf O Hf Hf Hf O O O Hf O O O O O O Hf O Hf O O O O O O Hf Hf O O O Hf O O O O Hf Hf In O In O In O O In In O O O O In In O O In O O", "tags": "10110000110111101011100100001110110111110001000101110100000011100101001011211212112221121211122221221211121222221122222121121111121221211112221211111111111111111111", "positions_angstrom": [[2.47, 6.24, 10.46], [8.443, 6.073, 7.816], [6.384, 3.425, 14.691], [6.645, 9.73, 9.751], [9.724, 2.888, 8.298], [2.887, 0.908, 8.002], [4.263, 3.494, 6.97], [10.034, 6.24, 5.806], [0.487, 9.365, 10.196], [9.344, 9.323, 12.571], [4.219, 4.968, 6.303], [10.259, 6.57, 10.102], [3.569, 1.769, 9.241], [5.093, 5.306, 10.072], [0.974, 7.791, 12.094], [7.697, 0.242, 5.827], [2.53, 0.537, 11.697], [8.454, 5.959, 6.183], [8.918, 3.097, 12.001], [2.909, 3.085, 18.139], [6.521, 4.887, 10.739], [3.634, 6.554, 8.165], [2.22, 6.694, 6.0], [6.369, 4.82, 12.376], [1.938, 1.7, 6.916], [7.77, 4.581, 5.593], [6.352, 8.117, 6.087], [4.83, 7.526, 5.943], [7.827, 5.758, 10.285], [6.087, 0.382, 10.667], [6.947, 3.422, 10.167], [3.028, 2.708, 6.214], [8.894, 8.751, 8.895], [9.129, 5.712, 9.275], [8.655, 2.882, 7.11], [9.133, 2.003, 9.54], [10.011, 5.961, 17.566], [5.519, 9.96, 11.911], [2.56, 1.702, 10.542], [8.149, 2.477, 10.743], [7.491, 9.409, 8.47], [9.236, 10.458, 5.384], [0.541, 7.594, 7.901], [0.27, 9.25, 11.832], [6.641, 9.567, 5.355], [3.904, 3.24, 8.562], [10.012, 4.357, 8.932], [7.294, 1.205, 11.309], [6.643, 8.289, 7.67], [3.929, 6.417, 9.765], [5.624, 4.655, 13.843], [3.139, 9.669, 11.061], [7.672, 0.173, 7.462], [4.308, 8.353, 13.197], [0.144, 10.117, 7.669], [0.609, 8.67, 5.5], [5.844, 3.1, 6.799], [0.024, 8.908, 8.749], [0.727, 7.261, 6.301], [7.322, 1.73, 5.275], [1.0, 6.416, 11.184], [3.489, 0.959, 12.959], [4.479, 3.407, 18.05], [1.306, 0.767, 5.744], [0.179, 10.134, 6.038], [4.334, 8.754, 11.644], [0.671, 2.4, 7.716], [1.223, 3.164, 14.654], [3.73, 6.478, 6.567], [7.495, 7.1, 5.541], [4.968, 1.189, 9.846], [7.357, 3.101, 6.182], [5.943, 7.738, 17.483], [9.947, 3.008, 17.524], [7.413, 7.199, 23.297], [1.606, 6.129, 16.993], [8.108, 7.735, 18.792], [8.561, 1.949, 23.725], [3.51, 6.53, 16.707], [8.887, 3.701, 21.912], [5.04, 5.476, 20.057], [3.962, 9.213, 15.553], [3.311, 5.446, 23.722], [0.914, 3.696, 21.719], [0.874, 8.949, 23.677], [8.624, 1.557, 18.417], [6.293, 1.772, 16.123], [8.562, 8.947, 23.725], [5.063, 10.14, 14.075], [6.162, 3.701, 21.712], [1.012, 0.262, 19.602], [0.44, 1.876, 16.026], [9.965, 7.212, 19.246], [7.414, 3.699, 23.298], [3.317, 8.953, 23.721], [6.121, 8.951, 23.666], [4.753, 8.951, 22.191], [7.222, 2.995, 17.435], [10.005, 8.95, 22.203], [3.316, 1.95, 23.721], [9.103, 8.782, 16.026], [3.633, 3.699, 21.904], [2.497, 10.076, 18.588], [10.087, 5.422, 20.108], [10.419, 0.458, 17.806], [3.637, 7.2, 21.912], [7.875, 0.633, 16.601], [4.752, 1.951, 22.191], [7.416, 0.198, 23.298], [0.872, 1.951, 23.68], [10.004, 1.95, 22.204], [2.166, 3.698, 23.302], [5.925, 0.32, 19.651], [2.126, 2.246, 19.326], [8.886, 7.202, 21.906], [6.116, 5.45, 23.669], [2.166, 7.199, 23.302], [6.163, 7.198, 21.71], [0.915, 7.202, 21.718], [1.066, 6.404, 15.191], [3.636, 0.202, 21.905], [7.282, 2.084, 19.778], [7.737, 10.234, 18.902], [2.171, 0.199, 23.303], [9.565, 1.325, 14.69], [6.208, 7.022, 19.471], [6.836, 0.894, 14.169], [4.827, 1.927, 20.124], [1.998, 4.472, 18.167], [0.869, 5.454, 23.67], [1.506, 0.156, 15.662], [8.559, 5.452, 23.721], [4.75, 5.449, 22.194], [4.918, 7.435, 15.764], [6.12, 1.952, 23.665], [5.309, 8.886, 19.977], [10.36, 9.082, 20.034], [5.968, 3.665, 19.436], [7.151, 5.243, 18.699], [8.889, 0.199, 21.912], [0.915, 0.198, 21.722], [6.164, 0.199, 21.712], [7.478, 9.126, 17.203], [10.0, 5.453, 22.197], [8.233, 2.752, 13.847], [1.093, 0.106, 12.297], [8.506, 4.68, 17.065], [9.043, 4.34, 15.008], [3.396, 0.21, 16.897], [5.444, 0.484, 17.598], [10.048, 1.831, 20.021], [0.514, 9.218, 16.663], [8.497, 9.997, 14.304], [5.787, 6.006, 14.706], [0.754, 5.144, 12.114], [4.641, 7.714, 10.48], [4.085, 4.237, 13.664], [0.526, 3.675, 19.556], [0.264, 4.978, 14.019], [4.478, 1.285, 15.277], [1.075, 7.79, 18.002], [3.149, 2.588, 14.272], [2.507, 2.262, 16.779], [6.522, 9.041, 15.173]]}, "structure_after_r2SCAN": {"cell_angstrom": [10.5, 10.5, 29.0], "elements": "O O O O Si O Si O O O O O Si O O Si Si Si O Si Si O O O Si O Si O O Si O O O Si O O O O O Si Si O O Si O O O O O Si Si O O O O O O Si Si O Si O O O Si Si O O Si O O Si O O Hf Hf O O O O O O O O O Hf Hf O Hf O Hf Hf Hf Hf O O Hf O Hf O O O O O O O O Hf Hf O Hf Hf Hf O O O Hf O O O O O O Hf O Hf O O O O O O Hf Hf O O O Hf O O O O Hf Hf In O In O In O O In In O O O O In In O O In O O", "tags": "10110000110111101011100100001110110111110001000101110100000011100101001011211212112221121211122221221211121222221122222121121111121221211112221211111111111111111111", "positions_angstrom": [[2.495, 6.283, 10.441], [8.443, 6.073, 7.816], [6.378, 3.599, 14.636], [6.638, 9.742, 9.743], [9.724, 2.888, 8.298], [2.887, 0.908, 8.002], [4.263, 3.494, 6.97], [10.034, 6.24, 5.806], [0.521, 9.382, 10.173], [9.323, 9.345, 12.488], [4.219, 4.968, 6.303], [10.277, 6.607, 10.056], [3.55, 1.776, 9.231], [5.119, 5.334, 10.011], [0.967, 7.798, 12.063], [7.697, 0.242, 5.827], [2.511, 0.56, 11.685], [8.454, 5.959, 6.183], [8.913, 3.184, 11.886], [2.962, 3.268, 17.907], [6.548, 4.902, 10.656], [3.634, 6.554, 8.165], [2.22, 6.694, 6.0], [6.395, 4.8, 12.28], [1.938, 1.7, 6.916], [7.77, 4.581, 5.593], [6.352, 8.117, 6.087], [4.83, 7.526, 5.943], [7.856, 5.793, 10.274], [6.084, 0.414, 10.629], [6.976, 3.458, 10.034], [3.028, 2.708, 6.214], [8.893, 8.758, 8.908], [9.149, 5.725, 9.26], [8.655, 2.882, 7.11], [9.144, 1.968, 9.508], [10.061, 6.146, 17.364], [5.512, 10.015, 11.882], [2.521, 1.696, 10.504], [8.147, 2.507, 10.666], [7.491, 9.409, 8.47], [9.236, 10.458, 5.384], [0.541, 7.594, 7.901], [0.268, 9.261, 11.8], [6.641, 9.567, 5.355], [3.904, 3.24, 8.562], [10.012, 4.357, 8.932], [7.277, 1.261, 11.256], [6.643, 8.289, 7.67], [3.951, 6.448, 9.754], [5.645, 4.798, 13.749], [3.142, 9.672, 11.112], [7.672, 0.173, 7.462], [4.396, 8.379, 13.218], [0.144, 10.117, 7.669], [0.609, 8.67, 5.5], [5.844, 3.1, 6.799], [0.024, 8.908, 8.749], [0.727, 7.261, 6.301], [7.322, 1.73, 5.275], [1.017, 6.439, 11.132], [3.47, 1.079, 12.902], [4.55, 3.533, 17.787], [1.306, 0.767, 5.744], [0.179, 10.134, 6.038], [4.358, 8.768, 11.665], [0.671, 2.4, 7.716], [1.208, 3.348, 14.512], [3.73, 6.478, 6.567], [7.495, 7.1, 5.541], [4.949, 1.199, 9.824], [7.357, 3.101, 6.182], [5.938, 7.907, 17.265], [9.976, 3.186, 17.326], [7.469, 7.388, 23.088], [1.652, 6.329, 16.782], [8.131, 7.922, 18.594], [8.617, 2.138, 23.516], [3.546, 6.675, 16.404], [8.943, 3.889, 21.703], [5.072, 5.644, 19.839], [3.982, 9.422, 15.413], [3.367, 5.634, 23.514], [0.969, 3.885, 21.511], [0.93, 9.137, 23.469], [8.661, 1.735, 18.267], [6.299, 1.979, 16.037], [8.618, 9.136, 23.517], [5.08, 10.364, 13.977], [6.218, 3.89, 21.504], [1.047, 0.431, 19.411], [0.442, 2.028, 15.842], [10.001, 7.394, 19.034], [7.469, 3.888, 23.09], [3.373, 9.141, 23.513], [6.177, 9.139, 23.458], [4.809, 9.14, 21.983], [7.257, 3.184, 17.338], [10.061, 9.138, 21.994], [3.372, 2.138, 23.512], [9.095, 8.96, 15.883], [3.688, 3.888, 21.696], [2.538, 10.235, 18.435], [10.134, 5.606, 19.897], [10.456, 0.631, 17.618], [3.693, 7.388, 21.703], [7.899, 0.842, 16.44], [4.808, 2.14, 21.983], [7.472, 0.387, 23.09], [0.928, 2.139, 23.471], [10.06, 2.139, 21.995], [2.222, 3.886, 23.093], [5.968, 0.499, 19.47], [2.18, 2.433, 19.092], [8.941, 7.391, 21.698], [6.172, 5.639, 23.46], [2.222, 7.388, 23.094], [6.219, 7.386, 21.502], [0.971, 7.391, 21.51], [1.057, 6.606, 14.997], [3.692, 0.391, 21.696], [7.33, 2.254, 19.633], [7.776, 10.417, 18.73], [2.227, 0.388, 23.095], [9.575, 1.475, 14.506], [6.225, 7.207, 19.249], [6.83, 1.094, 14.046], [4.867, 2.12, 19.907], [2.072, 4.666, 17.937], [0.924, 5.642, 23.462], [1.53, 0.324, 15.494], [8.615, 5.641, 23.513], [4.806, 5.638, 21.985], [4.942, 7.62, 15.491], [6.176, 2.141, 23.457], [5.341, 9.071, 19.776], [10.396, 9.264, 19.822], [6.019, 3.841, 19.239], [7.192, 5.438, 18.509], [8.945, 0.388, 21.704], [0.971, 0.387, 21.514], [6.22, 0.387, 21.504], [7.462, 9.31, 17.038], [10.056, 5.641, 21.989], [8.201, 2.899, 13.73], [1.085, 0.108, 12.289], [8.532, 4.876, 16.9], [9.004, 4.499, 14.854], [3.411, 0.385, 16.752], [5.491, 0.604, 17.423], [10.111, 2.028, 19.822], [0.516, 9.38, 16.464], [8.478, 10.16, 14.164], [5.903, 6.184, 14.512], [0.765, 5.14, 12.01], [4.661, 7.732, 10.495], [4.089, 4.434, 13.591], [0.592, 3.87, 19.339], [0.223, 5.142, 13.904], [4.506, 1.491, 15.158], [1.14, 7.974, 17.812], [3.149, 2.776, 14.183], [2.529, 2.45, 16.553], [6.552, 9.231, 15.005]]}, "run_times": ["melt and quench of 2 cells with the learned potential PET-MAD, 64 runs (164 atoms): 2,241 to 4,167 s each on 4 vCPUs (AMD EPYC, Intel Xeon).", "r²SCAN relaxation, 127 runs (164 atoms): 98 to 1,196 s each on 16 vCPUs (AMD EPYC, Intel Xeon).", "HSE06 single point, 4 runs (164 atoms): 420 to 508 s each on 16 vCPUs (AMD EPYC)."]}